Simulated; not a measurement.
{"material": "P-6m2 NbN(10-10) on Pm-3m NbRh₃(100)", "family": "joints between two conductors", "design": {"substrate": "NbRh3", "film": "NbN P-6m2", "fit": 1}, "method": "One abrupt interface between two stoichiometric slabs in vacuum, at 0 K, with the film strained to the substrate. Indices are on the axes of each space group's standard setting. Each crystal was relaxed beforehand in r²SCAN+rVV10 in VASP. The learned potential PET-MAD ranked its faces and endings, and with D3 chose the arrangement, and but for magnetic metals and some other magnets set the film's thinning and inner displacements and each slab's far face, which DFT holds as they are. r²SCAN+rVV10 in our DFT code (PAW, 480 eV, dipole correction) relaxed up to 6 Å on each side of the interface, and the same atoms of each slab alone, for up to three pairs of endings. The values are those of the pair with the highest work of separation less the cost of its two cuts, which is the potential's less what the bare slabs gain in DFT.", "check_against_measurements": {"summary": "The works were compared with published values for 30 pairs. The 6 pairs of solid elements, whose values rest on estimated surface energies, were 0.27 J/m² off (root mean square), but the 24 of a metal on a carbide, nitride or boride, mostly measured as liquid drops and then raised by 28% (the median by which the solid metals' calculated surface energies exceed their liquids' measured surface tensions), were 1.3 J/m² too high on average, and their differences hardly beat predicting none (1.15 against 1.26 J/m²). The work functions of 41 faces, nearly all of elements, were 0.31 eV off, and 0.11 eV too low on average. Works between other compounds, and the distance, are unchecked. About a fifth of the library was added after this comparison: most of its magnets, ordered alloys and semimetals, every crystal of over 24 atoms, and those with Pr, Nd or a noble gas.", "properties": {"work of separation": {"bar": "missed, with an error in a change of 1.18 J/m², against a bar of 0.45 and 1.44 for predicting no change", "least_change_taken_as_resolved": "1.45 J/m²"}, "contact potential": {"bar": "missed, with an error in a change of 0.41 eV, against a bar of 0.30 and 0.82 for predicting no change", "least_change_taken_as_resolved": "0.45 eV"}}}, "warnings": ["Nothing tests how far the two crystals would react in time, or whether this interface could be grown. Other faces, endings or oxygen contents can give very different values."], "substrate": {"formula": "NbRh3", "space_group": "Pm-3m", "lattice_lengths_A": [3.86, 3.86, 3.86], "face": "(100)", "cells_in_the_ending": 1, "outer_planes_before_relaxing": "NbRh, Rh₂ at 1.9 Å", "on_the_relaxed_bare_face": "each element's outermost atom lies at a depth of 0.0 Å for Rh and 0.2 Å for Nb", "bare_work_function_eV": 4.92}, "film": {"formula": "NbN", "space_group": "P-6m2", "lattice_lengths_A": [2.948, 2.948, 2.873], "face": "(10-10)", "cells_in_the_ending": 1, "outer_planes_before_relaxing": "N, Nb at 0.9 Å, N at 2.6 Å", "on_the_relaxed_bare_face": "each element's outermost atom lies at a depth of 0.0 Å for N and 0.6 Å for Nb", "note": "The lattice lengths are the unstrained crystal's, and the bare levels the strained film's.", "bare_work_function_eV": 5.69}, "fit": "9 cells of NbN(10-10) on 5 of NbRh₃(100), with [1-210] along [012], in 74.5 Å² and 150 atoms; the film is strained by +0.1% and −2.4% in the plane and +0.7% along its normal", "values": {"work_of_separation_J_per_m2": 3.42, "shortest_distance_across_A": 2.03, "contact_potential_eV": 0.77}, "standard_errors": {}, "definitions": {"work_of_separation_J_per_m2": "The energy to part the interface into two relaxed slabs, with the film still strained.", "shortest_distance_across_A": "The shortest distance between an atom of the substrate and one of the film.", "contact_potential_eV": "The film's work function less the substrate's, on the bare faces that join."}, "search": ["the learned potential PET-MAD, with D3's dispersion, relaxed 32 placings of 2 pairs of endings, and has a work of separation of 3.68 J/m² for this one", "NbRh₃ ends, before relaxing and in one cell of its face, in NbRh, Rh₂ at 1.9 Å", "NbN ends, before relaxing and in one cell of its face, in N, Nb at 0.9 Å, N at 2.6 Å"], "other_endings": ["in the same DFT with NbRh₃ ending in Rh₂, NbRh at 1.9 Å, which ranks 0.43 J/m² behind: contact potential +1.02 eV and work of separation 2.99 J/m², with a bare work function of 4.67 eV for NbRh₃ and N–Rh nearest across (its joined cell's furthest atom, of N, moved 0.22 Å)"], "bonding": "shortest distance across 2.03 Å (N–Rh, the film's atom first); contacts within 1.17 times their covalent radii and 0.7 Å of both atoms' shortest: N–Rh 8.1 per nm² at 2.03–2.26 Å, N–Nb 10.7 per nm² at 2.06–2.69 Å, Nb–Rh 5.4 per nm² at 2.75–2.91 Å, Nb–Nb 2.7 per nm² at 2.88 Å", "structure": {"cell_A": [[3.86, 7.719, 0.0], [-7.719, 3.86, 0.0], [0.0, 0.0, 35.84]], "symbols": "Rh Rh Nb Rh Rh Rh Nb Rh Rh Rh Nb Rh Rh Rh Nb Rh Rh Rh Nb Rh Rh Rh Nb Rh Rh Rh Nb Rh Rh Rh Nb Rh Rh Rh Nb Rh Rh Rh Nb Rh Rh Rh Nb Rh Rh Rh Nb Rh Rh Rh Nb Rh Rh Rh Nb Rh Rh Rh Nb Rh Nb N Nb N Nb N Nb N Nb N Nb N Nb N Nb N Nb N Nb N Nb N Nb N Nb N Nb N Nb N Nb N Nb N Nb N Nb N Nb N Nb N Nb N Nb N Nb N Nb N Nb N Nb N Nb N Nb N Nb N Nb N Nb N Nb N Nb N Nb N Nb N Nb N Nb N Nb N Nb N Nb N Nb N Nb N Nb N Nb N", "substrate_atoms": 60, "positions_from_the_learned_potential_A": [[-3.86, 5.79, 6.71], [-1.93, 3.86, 6.71], [-3.86, 3.86, 8.47], [-1.93, 5.79, 8.51], [-3.86, 5.79, 10.44], [-1.93, 3.86, 10.44], [-3.86, 3.87, 12.31], [-1.94, 5.78, 12.36], [-3.9, 5.78, 14.31], [-1.93, 3.86, 14.28], [-3.84, 3.69, 16.12], [-2.02, 5.79, 16.21], [-3.86, 9.65, 6.71], [-1.93, 7.72, 6.71], [-3.86, 7.72, 8.47], [-1.93, 9.65, 8.51], [-3.86, 9.65, 10.44], [-1.93, 7.72, 10.44], [-3.86, 7.7, 12.31], [-1.93, 9.65, 12.36], [-3.86, 9.65, 14.26], [-1.97, 7.67, 14.26], [-4.04, 7.84, 16.16], [-1.9, 9.54, 16.1], [0.0, 1.93, 6.71], [-5.79, 3.86, 6.71], [-3.86, 11.58, 8.47], [-5.79, 5.79, 8.51], [0.0, 1.93, 10.44], [-5.79, 3.86, 10.44], [-0.0, 0.02, 12.31], [-5.79, 5.79, 12.37], [0.04, 1.94, 14.32], [-5.77, 3.85, 14.3], [-3.68, 11.48, 16.14], [-5.78, 5.78, 16.34], [0.0, 5.79, 6.71], [-5.79, 7.72, 6.71], [0.0, 3.86, 8.47], [1.93, 5.79, 8.51], [0.0, 5.79, 10.44], [1.93, 3.86, 10.44], [0.0, 3.85, 12.31], [1.93, 5.79, 12.36], [-0.03, 5.83, 14.27], [1.91, 3.87, 14.31], [-0.02, 4.03, 16.12], [1.9, 5.9, 16.11], [-3.86, 1.93, 6.71], [1.93, 7.72, 6.71], [0.0, 7.72, 8.47], [-1.93, 1.93, 8.51], [0.0, 9.65, 10.44], [1.93, 7.72, 10.44], [-0.0, 7.72, 12.3], [-1.92, 1.94, 12.36], [0.03, 9.61, 14.27], [1.97, 7.77, 14.26], [-0.01, 7.72, 16.18], [-1.84, 1.92, 16.21], [3.21, 7.71, 29.13], [-3.86, 9.64, 28.25], [2.57, 6.43, 26.57], [-4.51, 8.36, 25.7], [3.21, 7.71, 23.99], [-3.86, 9.64, 23.13], [2.57, 6.42, 21.41], [-4.5, 8.36, 20.55], [1.93, 5.12, 18.79], [-3.86, 9.63, 17.99], [0.64, 2.57, 29.13], [-6.44, 4.5, 28.25], [-0.0, 1.28, 26.57], [-3.22, 10.93, 25.7], [0.64, 2.57, 23.99], [-6.43, 4.5, 23.13], [-0.01, 1.27, 21.42], [-3.22, 10.92, 20.55], [3.19, 7.69, 18.87], [-6.5, 4.5, 18.01], [1.93, 5.14, 29.13], [-5.15, 7.07, 28.25], [1.28, 3.85, 26.57], [-5.79, 5.78, 25.7], [1.93, 5.14, 23.99], [-5.15, 7.07, 23.13], [1.28, 3.85, 21.41], [-5.79, 5.78, 20.56], [0.64, 2.54, 18.86], [-5.08, 7.06, 18.01], [-1.93, 10.29, 29.13], [-1.29, 8.36, 28.25], [-2.58, 9.0, 26.57], [-1.93, 7.07, 25.7], [-1.93, 10.29, 23.99], [-1.29, 8.36, 23.13], [-2.57, 9.0, 21.41], [-1.91, 7.07, 20.57], [-3.2, 7.73, 18.87], [-1.23, 8.39, 17.97], [-4.51, 5.14, 29.13], [-3.86, 3.21, 28.25], [-5.15, 3.85, 26.57], [-0.65, 9.64, 25.7], [-4.51, 5.14, 23.99], [-3.86, 3.21, 23.13], [-5.15, 3.85, 21.41], [-0.64, 9.64, 20.55], [-1.94, 10.3, 18.79], [-3.86, 3.28, 18.14], [-3.22, 7.71, 29.13], [-2.58, 5.78, 28.25], [-3.86, 6.43, 26.57], [-3.22, 4.5, 25.7], [-3.22, 7.71, 23.99], [-2.57, 5.78, 23.13], [-3.86, 6.43, 21.42], [-3.21, 4.5, 20.58], [-4.51, 5.16, 18.86], [-2.58, 5.79, 18.17], [0.64, 9.0, 29.13], [1.28, 7.07, 28.25], [-0.0, 7.71, 26.57], [0.64, 5.78, 25.7], [0.64, 9.0, 23.99], [1.29, 7.07, 23.13], [-0.0, 7.71, 21.41], [0.64, 5.78, 20.55], [-0.66, 6.4, 18.82], [1.23, 7.03, 17.98], [-1.93, 3.85, 29.13], [-1.29, 1.92, 28.25], [-2.58, 2.57, 26.57], [1.93, 8.36, 25.7], [-1.93, 3.85, 23.99], [-1.29, 1.92, 23.13], [-2.58, 2.56, 21.42], [1.91, 8.35, 20.56], [0.66, 9.02, 18.82], [-1.28, 1.91, 18.17], [-0.65, 6.43, 29.13], [-0.0, 4.5, 28.25], [-1.29, 5.14, 26.57], [-0.65, 3.21, 25.7], [-0.65, 6.43, 23.99], [-0.0, 4.5, 23.13], [-1.28, 5.14, 21.42], [-0.65, 3.2, 20.58], [-1.93, 3.85, 18.85], [-0.0, 4.42, 18.14]], "relaxed_positions_A": [[-3.86, 5.79, 6.71], [-1.93, 3.86, 6.71], [-3.86, 3.86, 8.47], [-1.93, 5.79, 8.51], [-3.86, 5.79, 10.44], [-1.93, 3.86, 10.44], [-3.86, 3.87, 12.32], [-1.93, 5.78, 12.37], [-3.9, 5.78, 14.34], [-1.93, 3.86, 14.31], [-3.82, 3.68, 16.15], [-2.03, 5.81, 16.26], [-3.86, 9.65, 6.71], [-1.93, 7.72, 6.71], [-3.86, 7.72, 8.47], [-1.93, 9.65, 8.51], [-3.86, 9.65, 10.44], [-1.93, 7.72, 10.44], [-3.85, 7.7, 12.34], [-1.93, 9.65, 12.36], [-3.86, 9.65, 14.29], [-1.97, 7.67, 14.29], [-4.04, 7.76, 16.12], [-1.95, 9.52, 16.18], [0.0, 1.93, 6.71], [-5.79, 3.86, 6.71], [-3.86, 11.58, 8.47], [-5.79, 5.79, 8.51], [0.0, 1.93, 10.44], [-5.79, 3.86, 10.44], [-0.01, 0.02, 12.34], [-5.79, 5.79, 12.37], [0.04, 1.94, 14.34], [-5.75, 3.84, 14.32], [-3.67, 11.53, 16.12], [-5.79, 5.79, 16.35], [0.0, 5.79, 6.71], [-5.79, 7.72, 6.71], [0.0, 3.86, 8.47], [1.93, 5.79, 8.51], [0.0, 5.79, 10.44], [1.93, 3.86, 10.44], [-0.0, 3.85, 12.32], [1.93, 5.79, 12.36], [-0.0, 5.83, 14.31], [1.9, 3.88, 14.32], [-0.04, 4.03, 16.15], [1.96, 5.92, 16.19], [-3.86, 1.93, 6.71], [1.93, 7.72, 6.71], [0.0, 7.72, 8.47], [-1.93, 1.93, 8.51], [0.0, 9.65, 10.44], [1.93, 7.72, 10.44], [0.0, 7.72, 12.32], [-1.93, 1.94, 12.37], [0.0, 9.6, 14.31], [1.97, 7.77, 14.29], [-0.0, 7.72, 16.23], [-1.83, 1.91, 16.26], [3.21, 7.72, 29.14], [-3.87, 9.64, 28.26], [2.57, 6.43, 26.58], [-4.51, 8.36, 25.71], [3.21, 7.71, 24.0], [-3.86, 9.64, 23.14], [2.56, 6.42, 21.42], [-4.5, 8.36, 20.56], [1.92, 5.12, 18.82], [-3.87, 9.64, 18.02], [0.64, 2.57, 29.14], [-6.44, 4.5, 28.26], [-0.01, 1.28, 26.58], [-3.22, 10.93, 25.71], [0.64, 2.57, 24.0], [-6.44, 4.5, 23.14], [-0.01, 1.28, 21.43], [-3.23, 10.93, 20.55], [3.17, 7.7, 18.87], [-6.51, 4.51, 18.06], [1.92, 5.14, 29.14], [-5.15, 7.07, 28.26], [1.28, 3.85, 26.58], [-5.8, 5.78, 25.71], [1.92, 5.14, 24.0], [-5.15, 7.07, 23.14], [1.28, 3.85, 21.43], [-5.8, 5.78, 20.57], [0.63, 2.54, 18.88], [-5.08, 7.06, 18.06], [-1.94, 10.29, 29.14], [-1.29, 8.36, 28.26], [-2.58, 9.0, 26.58], [-1.94, 7.07, 25.71], [-1.94, 10.29, 24.0], [-1.29, 8.36, 23.14], [-2.58, 9.01, 21.42], [-1.92, 7.08, 20.57], [-3.19, 7.73, 18.87], [-1.22, 8.4, 18.0], [-4.51, 5.14, 29.14], [-3.87, 3.21, 28.26], [-5.15, 3.85, 26.58], [-0.65, 9.64, 25.71], [-4.51, 5.14, 24.0], [-3.86, 3.21, 23.14], [-5.15, 3.86, 21.43], [-0.65, 9.65, 20.55], [-1.93, 10.31, 18.81], [-3.87, 3.29, 18.17], [-3.22, 7.72, 29.14], [-2.58, 5.78, 28.26], [-3.87, 6.43, 26.58], [-3.22, 4.5, 25.71], [-3.22, 7.71, 24.0], [-2.58, 5.79, 23.14], [-3.86, 6.43, 21.43], [-3.21, 4.5, 20.59], [-4.5, 5.17, 18.87], [-2.57, 5.79, 18.22], [0.64, 9.0, 29.14], [1.28, 7.07, 28.26], [-0.01, 7.71, 26.58], [0.64, 5.78, 25.71], [0.64, 9.0, 24.0], [1.28, 7.07, 23.14], [-0.01, 7.72, 21.43], [0.64, 5.78, 20.56], [-0.66, 6.4, 18.85], [1.21, 7.03, 18.0], [-1.94, 3.86, 29.14], [-1.29, 1.92, 28.26], [-2.58, 2.57, 26.58], [1.92, 8.36, 25.71], [-1.94, 3.85, 24.0], [-1.29, 1.93, 23.14], [-2.58, 2.57, 21.44], [1.91, 8.35, 20.57], [0.65, 9.03, 18.85], [-1.3, 1.92, 18.22], [-0.65, 6.43, 29.14], [-0.01, 4.5, 28.26], [-1.29, 5.14, 26.58], [-0.65, 3.21, 25.71], [-0.65, 6.43, 24.0], [-0.01, 4.5, 23.14], [-1.29, 5.14, 21.44], [-0.66, 3.21, 20.59], [-1.93, 3.86, 18.88], [-0.0, 4.42, 18.17]], "largest_force_eV_per_A": 0.043}, "run_times": ["structure search with the learned potential PET-MAD and D3 (150 atoms): 231 s on 16 vCPUs (Intel Xeon).", "r²SCAN+rVV10 relaxation of a slab in our DFT code, 5 runs (60 to 150 atoms): 36 to 409 s each on 16 vCPUs (AMD EPYC, Intel Xeon).", "r²SCAN+rVV10 single point of a slab in our DFT code, 5 runs (60 to 150 atoms): 48 to 465 s each on 16 vCPUs (AMD EPYC, Intel Xeon)."]}